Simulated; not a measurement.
{"formula": "NiCl2", "space_group": "R-3m", "property": "relaxed structure and ground state", "method": {"name": "rev-vdW-DF2", "program": "VASP 6.6.1", "in_general": "The crystal is relaxed with density functional theory in VASP, a plane-wave PAW code, using rev-vdW-DF2, a nonlocal van der Waals functional, with spin. DFT starts from a learned potential's guess (PET-MAD or PET-OMat) where that lies near the starting structure, and from the starting structure too where the guess goes far. A few collinear magnetic orders are tried wherever a moment survives, and the relaxation keeps the starting symmetry unless such an order lowers it. All this is at 0 K, for perfectly ordered crystals, without zero-point energy, spin–orbit coupling or a Hubbard U. VASP gives the energies, forces and stresses, and our own optimiser moves the atoms and the cell, with the stress corrected for the finite cutoff.", "caveats": ["This functional's exchange is a GGA's, which makes a magnetic insulator's gap far too narrow, or closes it. In our test rev-vdW-DF2 gave NiCl₂ 1.0 eV, where HSE06 gave 4.2."]}, "notes": ["This functional's exchange is a GGA's, which makes a magnetic insulator's gap far too narrow, or closes it. In our test rev-vdW-DF2 gave NiCl₂ 1.0 eV, where HSE06 gave 4.2."], "values": {"volume_Å3_per_atom": 19.49, "density_g_per_cm3": 3.68, "formation_energy_eV_per_atom": -0.775, "band_gap_eV": 1.07, "least_direct_gap_eV": 1.25, "magnetic_order": "antiferromagnetic", "net_spin_moment_μB_per_formula_unit": 0.0, "largest_atomic_spin_moment_μB": 1.45}, "structure": {"cell": {"a": 3.457, "c": 16.95}, "sites": [["Ni", "3a", 0, 0, 0], ["Cl", "6c", 0, 0, 0.256]], "relaxed_in": "rev-vdW-DF2", "starting_structure": "a measured one from the Crystallography Open Database", "before_relaxation": {"space_group": "R-3m", "cell": {"a": 3.483, "c": 17.4}, "sites": [["Ni", "3a", 0, 0, 0], ["Cl", "6c", 0, 0, 0.2551]]}}, "measured": ["Measured at an unlisted temperature: a = 3.483 Å and c = 17.400 Å (Ferrari et al., Acta Crystallographica 16, 846, 1963; COD 2310380). The relaxed volume is 4.0% smaller. In the measured cell, the relaxed fractional coordinates put every atom within 0.02 Å of its measured place."], "notes_on_the_results": {"notes": ["Relaxed NiCl₂: space group R-3m, 3 atoms in the primitive cell, 19.49 Å³ per atom, 3.68 g/cm³", "Neighbours: Ni has 6 Cl at 2.39 Å [NiCl₆ octahedron]. Cl has 3 Ni at 2.39 Å. The shortest Ni–Ni distance is 3.46 Å.", "The strongest bonds, judged by their lengths, form layers, and the shortest contact between those is Cl–Cl at 3.63 Å.", "Formation energy: −0.775 eV per atom, from ferromagnetic fcc Ni (space group Fm-3m) and Cl₂ molecules.", "Magnetism: antiferromagnetic, with no net moment. Spins are parallel out to 3.46 Å, and opposed in half of the Ni–Ni pairs at 5.99 Å and in half at 6.92 Å. The spins form alternating (001) layers, 5.6 Å apart. The moments within atomic spheres, whose radii are about 0.4 of each atom's shortest bond and so grow with it, are Ni ±1.45, Cl ±0.22 μB.", "This is the lowest state found from eight collinear starts. On the structure relaxed from parallel spins, rougher runs with fewer k-points give the states these energies in meV per Ni, by the share of Ni–Ni pairs that are opposed: this order (none at 3.46 Å, none at 5.99 Å and all at 6.03 Å), −6.1; parallel, 0; 1/3 at 3.46 Å, 2/3 at 5.99 Å and 1/6 at 6.03 Å, +3.3; 2/3 at 3.46 Å, 1/3 at 5.99 Å and 1/3 at 6.03 Å, +18.7. With each relaxed and with the full k-points, this state lies 6.5 meV per Ni below parallel spins. The list leaves out further states, from +21 up.", "Band gap (rev-vdW-DF2): 1.07 eV, indirect. The least direct gap is 1.25 eV. That is in the zone of the magnetic cell, which is twice as large as the crystal's primitive cell and folds its bands."]}, "run_times": {"this_calculation": ["VASP, rev-vdW-DF2 single point, 12 runs: from 21 s (3 atoms, 256 k-points, spin-polarised, light settings) to 14 min (6 atoms, 98 k-points, spin-polarised, light settings) on 32 vCPUs, summing to 28 min.", "The learned potential PET-OMat, finite-difference Hessian to precondition DFT's relaxation, 5 runs: from 9 s to 13 s (both of those: 3 atoms) on 4 vCPUs (AMD EPYC), summing to 53 s.", "VASP, rev-vdW-DF2 relaxation, 5 runs (spin-polarised): from 83 s (3 atoms, 432 k-points, 3 steps) to 13 min (3 atoms, 81 k-points, 6 steps) on 32 vCPUs, summing to 23 min.", "VASP, rev-vdW-DF2 single point with band energies (6 atoms, 196 k-points, bands at 107 k-points, spin-polarised): 89 s on 32 vCPUs (AMD EPYC).", "Together these used 28 vCPU-hours."]}}